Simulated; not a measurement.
{"material": "Pt7Cu", "structure_type": "space group Fm-3m", "space_group": "Fm-3m (225)", "method": "Plane-wave PAW DFT, on a perfect, fully ordered crystal. r²SCAN, PBEsol and RPBE each relaxed it at 0 K within its space group, and searched its primitive cell for a lower electronic or magnetic state. Each keeps its own lattice. The main method is r²SCAN, whose lattice and moments any further method takes, with no such search. Spin–orbit coupling is left out unless it's named. Each film or square line is a flawless single crystal at 295 K, with the bulk's bands, and with walls that are assumed to scatter every electron diffusely. Grain boundaries, liners, surface states and confinement are left out, so the narrowest widths only show that model's limit. It's solved in the relaxation-time approximation, in which each state takes the transport time of the nearest patch of the Fermi surface in the bulk's full Boltzmann solution for scattering by phonons. A mean is over 192 evenly spread orientations, as for long grains in series.", "lab_check": "This model passed its lab check on elemental metals' films. With diffuse faces the main method differed from 16 measured rises in resistivity of thin single-crystal films, of 6 elemental metals and nearly all from one laboratory, by 39% on average (12 too low), where our limit for passing is 50%, and gave about half of the one magnet's. It differed from 12 less certain values by a factor of 1.5 on average. An earlier study of this model missed a stricter limit on more films. Lines are unchecked. No compound has a firm check.", "conventional_cell_by_method": {"r²SCAN": {"a_A": 7.8084}, "PBEsol": {"a_A": 7.7642}, "RPBE": {"a_A": 7.9177}}, "primitive_cell_in_r²SCAN": {"vectors_A": [[0.0, 3.9042, 3.9042], [3.9042, 0.0, 3.9042], [3.9042, 3.9042, 0.0]], "fractional_sites": [["Pt", 0.0, 0.0, 0.0], ["Pt", 0.5, 0.0, 0.0], ["Pt", 0.0, 0.5, 0.5], ["Pt", 0.0, 0.5, 0.0], ["Pt", 0.5, 0.0, 0.5], ["Pt", 0.0, 0.0, 0.5], ["Pt", 0.5, 0.5, 0.0], ["Cu", 0.5, 0.5, 0.5]]}, "largest_difference_from_a_fuller_solution_on_the_Cartesian_axes_at_5_to_20_nm_percent": {"r²SCAN": 0.6, "PBEsol": 0.7, "RPBE": 0.6, "r²SCAN with spin–orbit coupling": 0.3}, "widths_nm": [2, 3, 4, 5, 7, 10, 15, 20, 30, 50], "mean_resistivity_uohm_cm": {"r²SCAN": {"bulk": 9.79, "film": [22.7, 18.7, 16.6, 15.3, 13.8, 12.6, 11.6, 11.1, 10.7, 10.3], "line": [36.1, 27.6, 23.3, 20.6, 17.5, 15.2, 13.3, 12.4, 11.5, 10.8]}, "PBEsol": {"bulk": 8.02, "film": [19.9, 16.3, 14.4, 13.2, 11.7, 10.6, 9.71, 9.27, 8.83, 8.49], "line": [32.8, 24.8, 20.7, 18.2, 15.3, 13.1, 11.3, 10.5, 9.61, 8.95]}, "RPBE": {"bulk": 10.2, "film": [23.2, 19.2, 17.1, 15.8, 14.2, 13.0, 12.0, 11.6, 11.1, 10.7], "line": [36.7, 28.1, 23.7, 21.1, 18.0, 15.6, 13.8, 12.8, 11.9, 11.2]}, "r²SCAN with spin–orbit coupling": {"bulk": 13.4, "film": [28.4, 23.7, 21.3, 19.7, 17.9, 16.5, 15.4, 14.9, 14.4, 14.0], "line": [43.9, 33.9, 28.9, 25.8, 22.2, 19.5, 17.4, 16.4, 15.3, 14.5]}}, "least_and_most_of_the_orientations_tried_in_r²SCAN_uohm_cm": {"film": {"5 nm": [13.2, 17.6], "10 nm": [11.6, 13.6], "20 nm": [10.7, 11.6]}, "line": {"5 nm": [17.7, 23.2], "10 nm": [14.0, 16.6], "20 nm": [11.9, 13.1]}}, "by_top_face_in_r²SCAN_uohm_cm": {"(001), with the current along [110]": {"film": {"5 nm": 15.2, "10 nm": 12.7, "20 nm": 11.2}, "line": {"5 nm": 17.7, "10 nm": 14.1, "20 nm": 12.0}}, "(001), with the current at right angles to [110]": {"film": {"5 nm": 15.2, "10 nm": 12.7, "20 nm": 11.2}, "line": {"5 nm": 17.7, "10 nm": 14.1, "20 nm": 12.0}}, "(110), with the current along [1-10]": {"film": {"5 nm": 13.8, "10 nm": 11.9, "20 nm": 10.8}, "line": {"5 nm": 17.7, "10 nm": 14.1, "20 nm": 12.0}}, "(110), with the current at right angles to [1-10]": {"film": {"5 nm": 17.6, "10 nm": 13.6, "20 nm": 11.6}, "line": {"5 nm": 23.2, "10 nm": 16.6, "20 nm": 13.1}}, "(111), with the current along [10-1]": {"film": {"5 nm": 13.2, "10 nm": 11.6, "20 nm": 10.8}, "line": {"5 nm": 17.7, "10 nm": 14.0, "20 nm": 11.9}}, "(111), with the current at right angles to [10-1]": {"film": {"5 nm": 13.2, "10 nm": 11.6, "20 nm": 10.8}, "line": {"5 nm": 20.7, "10 nm": 15.1, "20 nm": 12.3}}}, "mean_resistivity_of_a_10_nm_line": {"range_across_methods_as_percent_of_their_mean": 41.0, "over_copper's_in_the_same_functional": {"r²SCAN": 1.87, "PBEsol": 1.63, "RPBE": 1.8, "r²SCAN with spin–orbit coupling": 2.4}}, "mean_resistivity_of_a_5_nm_line": {"range_across_methods_as_percent_of_their_mean": 36.0, "over_copper's_in_the_same_functional": {"r²SCAN": 1.42, "PBEsol": 1.27, "RPBE": 1.37, "r²SCAN with spin–orbit coupling": 1.78}}, "run_times": ["r²SCAN relaxation of the crystal, with a search for lower electronic states, in the DFT code (8 atoms): 242 s on 32 vCPUs (Intel Xeon).", "PBEsol relaxation of the crystal, with a search for lower electronic states, in the DFT code (8 atoms): 69 s on 32 vCPUs (Intel Xeon).", "RPBE relaxation of the crystal, with a search for lower electronic states, in the DFT code (8 atoms): 35 s on 32 vCPUs (AMD EPYC).", "r²SCAN phonons and phonon-limited resistivity, in the DFT code (8 atoms): 1,176 s on 32 vCPUs (AMD EPYC).", "PBEsol phonons and phonon-limited resistivity, in the DFT code (8 atoms): 721 s on 32 vCPUs (AMD EPYC).", "RPBE phonons and phonon-limited resistivity, in the DFT code (8 atoms): 1,568 s on 32 vCPUs (AMD EPYC 9755).", "r²SCAN with spin–orbit coupling phonons and phonon-limited resistivity, in the DFT code (8 atoms): 17,930 s on 32 vCPUs (Intel Xeon)."]}